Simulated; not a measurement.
{"formula": "VIr4Ga3", "space_group": "I4/mmm", "property": "plasma frequency and Fermi velocity", "method": {"name": "r²SCAN", "program": "The DFT code and BoltzTraP2 26.3.1", "known_error": "In our tests on 28 metals, its plasma frequencies missed the measured ones by 13% in the median and were mostly too high, most of all in the magnets Fe and FeSn, at 1.7 and 2.6 times the measured."}, "notes": ["BoltzTraP2 interpolated the bands from 1183 irreducible k-points. The sums over the Fermi surface are at 300 K, without spin–orbit coupling. The plasma frequency is Drude's, unscreened. All electrons are taken to have one mean free path λ, which isn't calculated. Correlations that make electrons heavier are left out.", "These are the figures of the magnetic order that is given, and can change much with that order."], "caution": "The crystal's structure or ground state is in some doubt; see the notes after the results.", "structure": {"cell": {"a": 4.024, "c": 13.728}, "sites": [["V", "2a", 0, 0, 0], ["Ir", "8g", 0, 0.5, 0.1228], ["Ga", "2b", 0, 0, 0.5], ["Ga", "4e", 0, 0, 0.2522]], "relaxed_in": "r²SCAN", "starting_structure": "a calculated one from the Alexandria database"}, "values": {"plasma_frequency_eV": 2.75, "rms_fermi_velocity_1e5_m_per_s": 4.37, "resistivity_times_mean_free_path_1e-16_ohm_m2": 33.1, "lowest_plasma_frequency_eV": 2.33, "highest_plasma_frequency_eV": 2.93, "resistivity_times_mean_free_path_along_best_axis_1e-16_ohm_m2": 28.7, "resistivity_times_mean_free_path_along_worst_axis_1e-16_ohm_m2": 48.1, "spin_polarisation_of_current_percent": -18}, "ground_state": {"method": "r²SCAN", "program": "dft", "energy_above_hull_meV_per_atom": 52, "magnetic_order": "ferromagnetic", "kind_of_order_is_decided_in_this_method": false}, "notes_on_the_results": {"notes": ["The plasma frequency is 2.93 eV in the ab plane and 2.33 along c, with a root mean square of 2.75.", "The resistivity times λ is 28.7 × 10⁻¹⁶ Ω m² in the ab plane and 48.1 along c, with a harmonic mean of 33.1.", "The mean plasma frequency is 1.76 eV for the majority spin and 2.11 eV for the minority spin, which add in squares. In these sums the two spins have 0.14 and 0.07 states per eV and atom, with root-mean-square velocities of 3.40 and 5.96 × 10⁵ m/s. With one relaxation time, the current's spin polarisation is 18%, in favour of the minority spin.", "The remaining notes are on the crystal's structure and ground state.", "The magnetic order is undecided, since the lowest states are too close to rank with confidence. DFT often gives a metal weak moments that the real one lacks, so this one's may not be real.", "Spin–orbit coupling takes the ground state's largest spin moment from 0.35 to 0.24 μB."]}, "run_times": {"this_property": ["r²SCAN single point with band energies, 8 runs (8 atoms, 784 k-points, spin-polarised): from 12 s (bands at 87 k-points) to 26 s (bands at 525 k-points) on 16 vCPUs (AMD EPYC), summing to 2.8 min.", "BoltzTraP2, band interpolation and Boltzmann transport, 4 runs (8 atoms, 12 bands): from 7 s (87 irreducible k-points) to 18 s (1,183 irreducible k-points) on 4 vCPUs (AMD EPYC), summing to 45 s.", "Together these used 47 vCPU-minutes."]}}